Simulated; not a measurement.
{"formula": "Pb2MnCl6", "space_group": "P4_2/mnm", "property": "relaxed structure and formation energy", "method": {"name": "r²SCAN+U+rVV10 (U = 1.7 eV on Mn)", "program": "dft", "known_error": "On oxides and halides with a U in our tests, it missed measured formation enthalpies by 0.03 eV per atom and volumes by 2% on average. Its competing phases and elements may have used any of our builds. Put on one zero, their energies agreed within 0.13 meV per atom in nine of ten, but about one magnetic run in fifty ended in another state."}, "notes": ["A learned potential took the relaxation's first steps, and DFT finished it. No distortion of lower symmetry was looked for, except any that an order of spins or orbitals brings, so the crystal may be unstable against one.", "The values with spin–orbit coupling rest on a further run, with no atom moved and the spins started along c. All the others leave it out. In our tests on four compounds of Pb, formation energies lay 0.12 eV per atom below measured enthalpies on average without the coupling, and 0.03 below with it.", "The hull is built from a list of measured and predicted phases of these elements, in the same method. Most of those were relaxed by a learned potential and then loosely by DFT, which in a few left the potential's cell as it was.", "The energies of the metals with a U, and of O₂, F₂ and Cl₂, each have a shift that is fitted to measured formation enthalpies.", "A label such as Cl1 counts that element's sites, in the structure's order.", "The formation energy is relative to fcc Pb, Mn's fitted energy and Cl₂'s fitted energy.", "Our list of phases has no other structure of this formula, so none was compared.", "Its gap is called direct or indirect in the zone of the magnetic cell, which is twice as large as the crystal's primitive cell and folds its bands.", "In our tests on five chlorides and bromides, the gap in r²SCAN with a U was up to 1.5 eV too narrow.", "With spin–orbit coupling a gap in r²SCAN+U+rVV10 is usually too narrow, so it needn't be nearer the real one than the gap without.", "r²SCAN+U+rVV10 can choose the wrong magnetic order, or give one to a crystal that really has none."], "caution": "Some of these results are doubtful; see the notes after them.", "structure": {"cell": {"a": 6.467, "c": 12.533}, "sites": [["Pb", "4e", 0, 0, 0.3342], ["Mn", "2a", 0, 0, 0], ["Cl", "4f", 0.2799, 0.2799, 0], ["Cl", "8j", 0.3125, 0.3125, 0.3506]], "relaxed_in": "r²SCAN+U+rVV10 (U = 1.7 eV on Mn)", "before_relaxation": {"source": "a calculated one from the Alexandria database", "space_group": "P4_2/mnm", "cell": {"a": 6.547, "c": 12.628}, "sites": [["Pb", "4e", 0, 0, 0.3345], ["Mn", "2a", 0, 0, 0], ["Cl", "4f", 0.2798, 0.2798, 0], ["Cl", "8j", 0.3145, 0.3145, 0.3522]]}}, "values": {"formation_energy_eV_per_atom": -1.402, "energy_above_hull_meV_per_atom": 70, "band_gap_eV": 3.79, "gap_is_direct": false, "least_direct_gap_eV": 3.81, "density_g_per_cm3": 4.32, "volume_Å3_per_atom": 29.12, "magnetic_order": "antiferromagnetic", "kind_of_order_is_decided_in_this_method": true, "net_moment_μB_per_formula_unit": 0.0, "formation_energy_with_spin_orbit_eV_per_atom": -1.331, "band_gap_with_spin_orbit_eV": 3.15, "dimensions_of_bonding": 3, "is_polar": false, "nearest_neighbours_Å": {"Mn–Cl": 2.54, "Pb–Cl": 2.87}, "neighbours": {"Pb": "6 Cl (2 at 2.87, 2 at 2.88 and 2 at 2.89 Å) [PbCl₆ octahedron, angles 73 to 99°]", "Mn": "6 Cl (4 at 2.54 and 2 at 2.56 Å) [MnCl₆ octahedron, angles 85 to 95°]", "Cl1": "1 Mn at 2.56 Å and 2 Pb at 2.89 Å", "Cl2": "1 Mn at 2.54 Å and 2 Pb at 2.87 and 2.88 Å"}, "lowest_mixture_of_other_formulas": [{"formula": "PbCl2", "space_group": "Pnma", "share_of_atoms": 0.667, "formation_energy_eV_per_atom": -1.389, "structure_is_from": "the Materials Project"}, {"formula": "MnCl2", "space_group": "R-3m", "share_of_atoms": 0.333, "formation_energy_eV_per_atom": -1.635, "structure_is_from": "the Materials Project"}], "energy_above_that_mixture_meV_per_atom": 70}, "notes_on_the_results": {"notes": ["Through its 6 Cl, Pb shares edges with 1 Pb and 1 Mn, and corners with 4 Pb (Pb–Cl–Pb 122°) and 4 Mn. Through its 6 Cl, Mn shares edges with 2 Pb, and corners with 8 Pb.", "Occupations of the d shells' natural orbitals, out of 1 for each spin, with U = 1.7 eV on Mn: Mn, majority 1.00 × 3, 0.99 × 2 and minority 0.09 × 2, 0.02 × 3.", "Its band edges weren't searched for again with spin–orbit coupling, so its gap with that may be too wide."]}, "run_times": {"relaxation_and_ground_state": ["The learned potential PET-OMat, first guess at the structure, which DFT may not use (18 atoms): 11 s on 4 vCPUs (Intel Xeon).", "r²SCAN+U+rVV10 single point, 4 runs (18 atoms, spin-polarised): from 30 s (16 k-points, light settings) to 38 s (36 k-points, light settings) on 4 vCPUs (Intel Xeon), summing to 2.2 min.", "r²SCAN+U+rVV10 single point, 6 runs (spin-polarised): from 9 s (36 atoms, 8 k-points, light settings) to 39 s (36 atoms, 32 k-points) on 16 vCPUs (Intel Xeon), summing to 2.0 min.", "r²SCAN+U+rVV10 relaxation (18 atoms, 16 k-points, spin-polarised, 5 steps): 19 s on 16 vCPUs (Intel Xeon).", "r²SCAN+U+rVV10 single point with band energies, 3 runs (36 atoms, spin-polarised): from 20 s (12 k-points, bands at 11 k-points) to 1.7 min (32 k-points, bands at 40 k-points) on 16 vCPUs (Intel Xeon), summing to 3.6 min.", "r²SCAN+U+rVV10+SOC single point with band energies (36 atoms, 12 k-points, bands at 11 k-points): 2.8 min on 16 vCPUs (Intel Xeon).", "Together these used 2.5 vCPU-hours."]}}